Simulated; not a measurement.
{"formula": "Ag2GaAlTe4", "space_group": "I-4", "property": "vacancy", "of": {"defect": "Al vacancy", "charge": 0}, "method": {"name": "r²SCAN+rVV10 supercell, relaxed in a fixed cell", "program": "dft", "known_error": "In 25 pure metals the vacancy's energy was 0.3 eV from the measured one on average and up to 1.1 eV off, and five vacancies other than O's in compounds with a gap were 0.2 to 1.1 eV too low; no alloy or metallic compound was checked, and of magnetic compounds only two oxides, whose O vacancies were 0.3 and 0.9 eV too high."}, "notes": ["It is in a supercell of 64 atoms that repeats every 12.7 Å.", "In the compound the chemical potential of Al is at most its element's, and wherever it is lower, the vacancy costs less by as much.", "This functional tends to spread holes that may really be localised, with a distortion and a deep level, and no starting structure was made to localise a single one.", "Only the neutral defect was calculated, though in a crystal with a gap a charged one may cost less.", "The values leave out spin–orbit coupling.", "The remaining notes are on the crystal's structure and ground state.", "r²SCAN+rVV10 puts Cu's and Ag's filled d levels too high, so such a compound's gap is typically 0.6 to 1.1 eV too narrow, and can close.", "With spin–orbit coupling a gap in r²SCAN+rVV10 is usually too narrow, so it needn't be nearer the real one than the gap without."], "structure": {"cell": {"a": 6.339, "c": 12.021}, "sites": [["Ag", "2a", 0, 0, 0], ["Ag", "2c", 0, 0.5, 0.25], ["Ga", "2b", 0, 0, 0.5], ["Al", "2d", 0, 0.5, 0.75], ["Te", "8g", 0.2305, 0.25, 0.6254]], "relaxed_in": "r²SCAN+rVV10", "starting_structure": "a calculated one from the Open Quantum Materials Database"}, "values": {"formation_energy_with_its_atom_put_in_its_element_eV": 3.05, "the_same_with_no_atom_moved_eV": 3.61, "element_as": "fcc Al (space group Fm-3m)", "change_of_net_moment_muB": null}, "ground_state": {"method": "r²SCAN+rVV10", "program": "dft", "energy_above_hull_meV_per_atom": 1, "magnetic_order": "none"}, "notes_on_the_results": {"notes": ["Relaxing moves the nearest atoms: 4 Te by 0.30 Å inwards.", "It has no moment in this cell, where both spins share an odd number of electrons equally, though a lone vacancy would have at least one unpaired. The crystal's gap in r²SCAN+rVV10 is 1.19 eV, and the vacancy leaves 3.0 holes in the valence band or near it.", "A learned potential (PET-OMat) gave DFT its first guess, and found no other low minimum by pushing the atoms around this vacancy. From the undistorted crystal, DFT reached the same energy. Three further starting structures for DFT had a new bond between two of the vacancy's anions, or one anion moved into the empty site. Those gave no clearly lower form. Also relaxed: the same site from a starting structure with bonded anions, 0.11 eV higher (its largest move is Te's 0.72 Å and its shortest new contact is Te–Te at 2.90 Å). A hybrid might put the form with bonded anions lowest, since a functional without exact exchange favours holes that are spread out. HSE with 34.5% exact exchange and spin–orbit coupling puts the Te–Te pair of CdTe's Cd vacancy 0.52 eV under the tetrahedral form (Kavanagh et al., arXiv:2103.00984)."]}, "run_times": {"this_property": ["The learned potential PET-OMat, relaxations of a supercell with a vacancy (63 atoms, 1 defect position): 32 s on 16 vCPUs (AMD EPYC).", "r²SCAN+rVV10 relaxation in a fixed cell, 6 runs (9 k-points): from 47 s (64 atoms, 5 steps) to 3.2 min (63 atoms, 13 steps) on 16 vCPUs (AMD EPYC), summing to 10 min.", "r²SCAN+rVV10 single point, 13 runs (63 atoms): from 28 s (9 k-points) to 2.7 min (9 k-points, spin-polarised) on 16 vCPUs (AMD EPYC), summing to 20 min.", "r²SCAN+rVV10 single point, 2 runs (8 atoms): 11 s (72 k-points) and 15 s (128 k-points) on 4 vCPUs (AMD EPYC).", "Together these used 8.2 vCPU-hours.", "Its runs, timed or not, include those on the perfect crystal, but not any shared ones behind its element's energy."]}}